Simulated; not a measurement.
{"formula": "CaLa3Ir2", "space_group": "Ibam", "property": "Mössbauer parameters", "of": {"nucleus": "193Ir"}, "method": {"name": "r²SCAN", "program": "our DFT code", "known_error": "These runs use's own PAW data, which differ from the ground state's."}, "notes": ["Spin–orbit coupling is left out, which can move the gradients at and beside Ir. In our tests it moved some heavy elements' by next to nothing, and Bi's in Bi₂Se₃ by over half."], "structure": {"cell": {"a": 7.022, "b": 13.975, "c": 7.34}, "sites": [["Ca", "4c", 0, 0, 0], ["La", "4b", 0.5, 0, 0.25], ["La", "8g", 0, 0.235, 0.25], ["Ir", "8j", 0.2093, 0.3605, 0]], "relaxed_in": "r²SCAN", "starting_structure": "a calculated one from the Alexandria database"}, "values": {"sites": {"Ir": {"isomer_shift_mm_per_s": 3.08, "quadrupole_splitting_mm_per_s": 1.37, "Vzz_1e21_V_per_m2": 8.58, "asymmetry": 0.47, "Vzz_axis": "at 83° to its shortest bond (to Ca)"}}}, "ground_state": {"method": "r²SCAN", "program": "our DFT code", "energy_above_hull_meV_per_atom": 7, "magnetic_order": "none"}, "repeats": [{"of": "a Mössbauer calculation", "report": ["Mössbauer parameters of ¹⁹³Ir, by VASP in r²SCAN, for the crystal at rest and without moments. Every atom is held where it was in our DFT code's calculation of the quadrupole splitting.", "Ir: quadrupole splitting +1.43 mm/s, from Vzz = +8.78 at 82° to its shortest bond (to Ca) and η = 0.58.", "Vzz is in 10²¹ V/m², and the splitting is for Q = +751 mb.", "Spin–orbit coupling is left out, which can move the gradients at and beside Ir.", "By ABINIT in r²SCAN, with every atom held where it was in our DFT code's calculation, the isomer shift of ¹⁹³Ir is +2.89 mm/s at Ir. ABINIT freezes the core electrons, so it has a straight-line calibration of its own, which misses 7 measured sites by 0.18 mm/s on average.", "ABINIT's shift is for our DFT code's structure, and comes from a line of its own, fitted to nearly the same measured crystals. The number of sites follows from the structure, which the repeat holds, so it isn't checked.", "In our repeats of about 150 crystals, VASP's gradients of over 10²¹ V/m² at Os to Hg differed in size from those of our DFT code by a median 19%, and were the larger four times in five."]}], "notes_on_the_results": {"notes": ["The parameters are for atoms at rest. Velocities are for the γ ray of 73 keV. The splitting has the sign of eQVzz, for the ground level's tabulated quadrupole moment Q of +751 mb (Stone, IAEA, INDC(NDS)-0833, 2021).", "By Löwdin's projections in our DFT code, Ir's d orbitals hold 8.16 electrons, and dxy + dx²−y² − (dxz + dyz)/2 − dz² is +0.02, with z along the axis of Vzz. These counts move charge from anions to cations, so they compare only between sites with like neighbours, and to about 0.03 electron. A positive imbalance makes Vzz more positive, but uneven p orbitals, which aren't counted, often outweigh it.", "The isomer shift is against Ir metal, from the density at the nucleus by a straight line that is fitted to the measured shifts of 7 sites. So few sites make the known error itself unsure, and five of them are complex ions, which we calculated in salts of our own choice."]}, "run_times": {"this_property": ["Our DFT code, r²SCAN single point with electric field gradients (12 atoms, 600 k-points): 2.5 min on 4 vCPUs (Intel Xeon).", "Our DFT code, r²SCAN single point with electric field gradients on a coarser k-mesh as a check (12 atoms, 245 k-points): 56 s on 4 vCPUs (Intel Xeon).", "Our DFT code, r²SCAN single point (12 atoms, 245 k-points): 18 s on 16 vCPUs (AMD EPYC).", "Together these used 19 vCPU-minutes."]}}